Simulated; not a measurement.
{"formula": "SmPtSn", "space_group": "Pnma", "property": "surface energy and work function", "of": {"face": "(1 0 0)", "termination": "Sm, with Sn at 1.22 Å beneath it as cut"}, "method": {"name": "r²SCAN on a slab", "program": "our DFT code", "known_error": "In our r²SCAN tests, work functions were 0.2 eV too low on average and up to 0.7 (37 faces of 16 crystals), and five elements' mean surface energies within 21% of measurement; compounds' are untested."}, "notes": ["The surface stress is rough: in our test on one face of a metal, it went from 0.8 to 1.9 N/m with the mesh and the thickness.", "The cut parts a slightly buckled plane of atoms, and a face that ends in the whole plane can have very different values.", "The cut breaks 16.3 Sm–Pt (3.30 to 3.57 Å), 16.3 Sm–Sn (3.21 to 3.34 Å), 5.4 Pt–Sn (2.86 Å) and 5.4 Sm–Sm (3.78 Å) bonds per nm², for the two new faces together.", "The slab is bare and stoichiometric. A learned potential (PET-OMat) chose its cut and starting positions, from which r²SCAN relaxed it. A reconstruction may have been missed, and no other thickness was tried.", "The values leave out spin–orbit coupling.", "The remaining notes are on the crystal's structure and ground state.", "A real form can lie above another if it is made at high pressure or temperature. DFT can also misrank two forms, as r²SCAN puts rutile above anatase, and hcp Co above bcc.", "Sm is calculated as trivalent, with its 4f electrons held in the core, so their moment and levels are left out. Its PAW file is pslibrary's, regenerated with an added f projector that was set by agreement with VASP.", "The ground state's values with spin–orbit coupling are our DFT code's without it, plus the changes that VASP finds in r²SCAN, since our DFT code can't add it with our PAW files that hold 4f electrons in the core."], "structure": {"cell": {"a": 7.356, "b": 4.591, "c": 8.026}, "sites": [["Sm", "4c", 0.012, 0.25, 0.1961], ["Pt", "4c", 0.288, 0.25, 0.9098], ["Sn", "4c", 0.1773, 0.25, 0.5845]], "relaxed_in": "r²SCAN", "starting_structure": "a calculated one from the Materials Project", "slab": {"atoms": 24, "thickness_A": 14.7, "surface_cell": {"a": 4.59, "b": 8.03, "gamma": 90.0}}}, "values": {"surface_energy_J_per_m2": 1.24, "work_function_eV": 2.6, "tensile_surface_stress_averaged_over_directions_N_per_m": 0.9, "outer_atoms_move_out_from_slab_middle_A": {"Sm": -0.36}}, "ground_state": {"method": "r²SCAN", "program": "our DFT code", "energy_above_hull_meV_per_atom": 9, "magnetic_order_without_4f_moments": "none"}, "notes_on_the_results": {"notes": ["The remaining notes are on the crystal's structure and ground state.", "The crystal lies 9 meV per atom above another structure of this formula, one from the Materials Project in space group P-62m."]}, "run_times": {"this_property": ["The learned potential PET-OMat, first guess at the structure, which DFT may not use (12 atoms): 7 s on 4 vCPUs (AMD EPYC).", "The learned potential PET-OMat, screening and relaxations of candidate slabs, 3 runs (at most 112 atoms): from 30 s (1 face) to 3.5 min (14 faces) on 16 vCPUs (AMD EPYC), summing to 4.6 min.", "Our DFT code, r²SCAN relaxation in a fixed cell, 3 runs (24 atoms, cell with vacuum): from 81 s (40 k-points, 5 steps) to 94 s (32 k-points, 5 steps) on 16 vCPUs (Intel Xeon), summing to 4.4 min.", "Our DFT code, r²SCAN single point, 6 runs: from 22 s (12 atoms, 756 k-points) to 90 s (24 atoms, 96 k-points, cell with vacuum) on 16 vCPUs (Intel Xeon), summing to 5.2 min.", "Together these used 3.8 vCPU-hours.", "These runs were for 3 cuts of its faces together."]}}